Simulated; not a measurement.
{"formula": "ThNb3O9", "space_group": "P2_1/m", "property": "electric field gradients and quadrupole couplings", "method": {"name": "r²SCAN", "program": "dft", "known_error": "In our tests on 74 crystals, none a known magnet or with a U, 83 quadrupole couplings lay typically 10% from the measured ones, but small ones can be far off, and in four salts with nearly degenerate d orbitals Fe's Mössbauer splittings were mostly 1.6 to 3 times too large."}, "notes": ["The gradients are for atoms at rest. Vzz is the tensor's principal value of largest size. A coupling is the size of eQVzz/h, for the isotope's tabulated quadrupole moment Q (Stone, IAEA, INDC(NDS)-0833, 2021). A site's number counts its element's sites in the structure's order.", "Spin–orbit coupling is left out, which can move the gradients at and beside Th. In our tests it moved some heavy elements' by next to nothing, and Bi's in Bi₂Se₃ by over half.", "We haven't compared a gradient at Th with measurement, so the known error doesn't cover it.", "The gradients are those of the magnetic state, whose order, uneven filling of the orbitals or slight distortion can give a site a gradient or an asymmetry that the structure's symmetry forbids. Where it makes a site's atoms differ, the largest is given. An NQR line leaves out the hyperfine field of that order, which would split it.", "The remaining notes are on the crystal's structure and ground state.", "Without a U, r²SCAN can turn an insulating oxide or halide with moments into a metal.", "r²SCAN can give a metal moments that are too large, or that the real one lacks, and can choose the wrong order."], "caution": "Some of these results are doubtful; see the notes after them.", "structure": {"cell": {"a": 5.372, "b": 7.553, "c": 8.388, "beta": 91.73}, "sites": [["Th", "2e", 0.0317, 0.25, 0.4328], ["Nb", "2a", 0, 0, 0], ["Nb", "4f", 0.4713, 0.0097, 0.7039], ["O", "2e", 0.0868, 0.25, 0.9803], ["O", "2e", 0.3427, 0.25, 0.654], ["O", "2e", 0.4309, 0.25, 0.3176], ["O", "4f", 0.1492, 0.5652, 0.7781], ["O", "4f", 0.2574, 0.5392, 0.4658], ["O", "4f", 0.3248, 0.5493, 0.126]], "relaxed_in": "r²SCAN", "starting_structure": "a guess, made by putting other elements into another crystal's structure, and relaxing or resizing it with learned potentials"}, "values": {"sites": {"Th": {"Vzz_1e21_V_per_m2": 34.8, "asymmetry": 0.07, "isotope": "229Th", "quadrupole_coupling_size_MHz": 2614, "highest_NQR_line_MHz": 783}, "Nb1": {"Vzz_1e21_V_per_m2": 8.22, "asymmetry": 0.88, "Vzz_axis": "at 87° to its shortest bond (to O)", "isotope": "93Nb", "quadrupole_coupling_size_MHz": 63.6, "highest_NQR_line_MHz": 9.91}, "Nb2": {"Vzz_1e21_V_per_m2": -7.19, "asymmetry": 0.85, "Vzz_axis": "at 46° to its shortest bond (to O)", "isotope": "93Nb", "quadrupole_coupling_size_MHz": 55.6, "highest_NQR_line_MHz": 8.71}, "O1": {"Vzz_1e21_V_per_m2": -0.9, "asymmetry": 0.43, "isotope": "17O", "quadrupole_coupling_size_MHz": 0.558, "highest_NQR_line_MHz": 0.162}, "O2": {"Vzz_1e21_V_per_m2": 1.92, "asymmetry": 0.67, "isotope": "17O", "quadrupole_coupling_size_MHz": 1.19, "highest_NQR_line_MHz": 0.333}, "O3": {"Vzz_1e21_V_per_m2": -3.09, "asymmetry": 0.96, "isotope": "17O", "quadrupole_coupling_size_MHz": 1.91, "highest_NQR_line_MHz": 0.509}, "O4": {"Vzz_1e21_V_per_m2": 2.82, "asymmetry": 0.55, "isotope": "17O", "quadrupole_coupling_size_MHz": 1.74, "highest_NQR_line_MHz": 0.497}, "O5": {"Vzz_1e21_V_per_m2": 1.44, "asymmetry": 0.92, "isotope": "17O", "quadrupole_coupling_size_MHz": 0.89, "highest_NQR_line_MHz": 0.238}, "O6": {"Vzz_1e21_V_per_m2": -0.93, "asymmetry": 0.63, "isotope": "17O", "quadrupole_coupling_size_MHz": 0.578, "highest_NQR_line_MHz": 0.163}}}, "ground_state": {"method": "r²SCAN", "program": "dft", "energy_above_hull_meV_per_atom": 32, "magnetic_order": "ferromagnetic", "kind_of_order_is_decided_in_this_method": false}, "notes_on_the_results": {"notes": ["By Löwdin's projections, Nb1's d orbitals hold 3.12 electrons, and dxy + dx²−y² − (dxz + dyz)/2 − dz² is −0.14, with z along the axis of Vzz; Nb2's d orbitals hold 3.08 electrons, and dxy + dx²−y² − (dxz + dyz)/2 − dz² is −0.12, with z along the axis of Vzz. These counts move charge from anions to cations, so they compare only between sites with like neighbours, and to about 0.03 electron. A positive imbalance makes Vzz more positive, but uneven p orbitals, which aren't counted, often outweigh it.", "At Th, O1, O2, O3, O4, O5 and O6, a coarser mesh of k-points may change the gradient by up to a quarter, or by 0.04 × 10²¹ V/m² where it is small.", "Where the asymmetry is near 1, Vzz's sign and axis say little.", "The remaining notes are on the crystal's structure and ground state.", "The magnetic order is undecided, since the lowest states are too close to rank with confidence."]}, "run_times": {"this_property": ["r²SCAN single point with electric field gradients, 2 runs (26 atoms, spin-polarised): 92 s (160 k-points) and 1.9 min (288 k-points) on 16 vCPUs (Intel Xeon).", "r²SCAN single point (26 atoms, 280 k-points, spin-polarised): 52 s on 16 vCPUs (AMD EPYC).", "Together these used 68 vCPU-minutes."]}}